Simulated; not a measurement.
{"formula": "La2RhIrIn4", "space_group": "Amm2", "property": "optical response and colour of a metal", "method": {"name": "r²SCAN", "program": "dft", "known_error": "In our tests on 21 metals, its reflectance near 633 nm missed the measured one by 4 percentage points in the median, but by 19 to 28 in copper, TiN and AuAl₂, and in an earlier test by 38 in VN."}, "notes": ["The spectrum is that of independent particles, without local fields or spin–orbit coupling. The free electrons' damping isn't calculated, but taken as 0.1 eV. The transitions between bands are smeared by 0.1 eV, and their lifetimes, which would smooth peaks and dips, are left out.", "A reflectance is a flat surface's at normal incidence, and the colour is that of its mirror reflection in daylight. They and ε are means over polarisations. The film is free-standing and has that mean ε, and the sunlight is AM1.5G. The sphere is far smaller than the wavelength, and a value for a range is a mean over photon energy.", "r²SCAN misplaces the f levels of La, so the transitions from or to them are unreliable.", "The lowest plasmon is taken as the first energy at which ε₁ rises through zero with an ε₂ under 2, or under 5 if that zero is sharp. The strongest peak of energy loss can lie far higher. Over 8 eV ε₁ often grazes zero, so the plasmon can be many eV wide, and another zero could have counted. Its energy hasn't been tested against measurement."], "structure": {"cell": {"a": 8.076, "b": 4.514, "c": 10.221}, "sites": [["La", "2a", 0, 0, 0], ["La", "2b", 0.5, 0, 0.1253], ["Rh", "2a", 0, 0, 0.2652], ["Ir", "2b", 0.5, 0, 0.8505], ["In", "4c", 0.199, 0, 0.7107], ["In", "4c", 0.2994, 0, 0.4104]], "relaxed_in": "r²SCAN", "starting_structure": "a calculated one from the Open Quantum Materials Database"}, "values": {"unscreened_plasma_energy_of_free_electrons_eV": 3.64, "least_unscreened_plasma_energy_over_polarisations_eV": 3.54, "polarisation_of_plasmon_and_onset": "none, as they are those of the mean ε", "lowest_plasmon_eV": 12.65, "interband_onset_eV": null, "reflectance_percent": {"450 nm": 51, "550 nm": 50, "633 nm": 51, "650 nm": 51}, "permittivity_at_633_nm": {"ε1": 5.5, "ε2": 20}, "interband_ε2": {"0.5 eV": 53, "0.75 eV": 30, "1 eV": 18, "1.25 eV": 17, "1.5 eV": 20, "2 eV": 20, "3 eV": 16, "5 eV": 8.6}, "colour_CIELAB": {"L*": 76, "a*": 0, "b*": 0, "C*": 1}, "sunlight_absorbed_by_an_opaque_piece_percent": 47, "daylight_through_a_10_nm_film_percent": 23, "width_of_hyperbolic_range_eV": 0.0, "absorption_of_a_small_sphere_in_water_um2_per_um3": {"400 to 700 nm": 13, "700 to 1350 nm": 6.1}, "mean_interband_ε2_from_800_to_2500_nm": 25}, "ground_state": {"method": "r²SCAN", "program": "dft", "energy_above_hull_meV_per_atom": 2, "magnetic_order": "none"}, "notes_on_the_results": {"notes": ["The free electrons' plasma energy is 3.64 eV (3.7 along a, 3.7 along b and 3.5 along c). The mean ε₁ first rises through zero at 1.07 eV, but with an ε₂ of 18 that is too damped to count as a plasmon. The lowest zero that is sharp, or has little loss, is the plasmon at 12.65 eV.", "Up to 8 eV, the mean ε₂ of the transitions between bands has a local peak of 20 at 1.9 eV. It is already over 1 at 0.3 eV, the lowest energy that is looked at, so no onset is given. A clear window, in which it stays under 1 just above the plasmon, is looked for only where the plasmon lies under 5 eV.", "At 633 nm, by axis, ε is 4.6 + 17i along a, −0.80 + 19i along b and 13 + 25i along c. Depending on the polarisation, it reflects 47% along a, 54% along b and 53% along c, a contrast of 7 points.", "The absorption of a small sphere of it in water has no strong, clear peak between 0.5 and 5 eV, but rises to 60 μm² per μm³ by 5 eV. The sphere's plasmon needs ε₁ near −3.5 and a small ε₂.", "From 1.76 eV to 3.37 eV, ε₁ is negative for one polarisation and positive for another, and that is the widest of several such stretches. But to count as hyperbolic it has to be larger in size than ε₂ in both, and no such range is 0.05 eV wide. Within that stretch it comes nearest at 2.99 eV, where ε is 3.1 + 16i along a, −0.78 + 11i along b and −4.5 + 22i along c."]}, "run_times": {"this_property": ["r²SCAN single point with independent-particle optics (8 atoms, 400 k-points, 200-point k-mesh for the optics, 143 bands, k·p interpolation between the k-points): 2.8 min on 4 vCPUs (AMD EPYC)."]}}